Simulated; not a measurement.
{"formula": "CsNa3Sr4Cl12", "space_group": "Im-3", "property": "orbital make-up of the electronic states", "method": {"name": "r²SCAN+rVV10, with Löwdin's projections of the states", "program": "our DFT code", "known_error": "In our tests on 61 crystals, our DFT code and VASP agreed within 0.05 eV on a centre and 1 point on a share nine times in ten, but another choice of orbitals often changes a share by 10 to 60% of itself, and typically moves a centre by 0.1 eV, or by 0.3 for an early metal's d and 0.7 for a metal's p."}, "notes": ["Our DFT code projects the states on free atoms' orbitals, made orthogonal by Löwdin's method, and our own script averages over energy, so counts and shares are approximate.", "A shell's centre is the mean energy of the middle 80% of its filled states, over all its element's atoms, and its marks are the means around their 10% and 90% points. Its count includes its share of the bonds, so a formally empty shell has one too.", "Energies are from the valence-band top, and states are counted down to −17 eV. A shell may have gaps between its marks, so its centre is a mean and needn't be a level. Weight in a distant band can pull a mark far out, and the centre too.", "The shares of the highest filled and the lowest empty state are means over any states that are degenerate with them. Those within 0.3 eV can differ, since a flatter band nearby can outweigh that state.", "The empty d shell of Sr is projected on for the shares, and not for the counts.", "The empty d shell of Cs isn't projected on, so the other atoms' shares take in part of that weight.", "The d shell of Sr is wide enough to take in part of the neighbours' states, so its weight in the filled states can be too high.", "These states are calculated without spin–orbit coupling, which would split Cs 5p.", "The remaining notes are on the crystal's structure and ground state.", "The gap of a halide in r²SCAN+rVV10 is typically 25 to 35% too narrow, by our tests."], "caution": "Some of these results are doubtful; see the notes after them.", "values": {"filled_shells": {"Cs 5p": {"electrons_per_atom": 6.0, "centre_eV": -5.75, "lower_mark_eV": -5.8, "upper_mark_eV": -5.7}, "Cl 3p": {"electrons_per_atom": 5.8, "centre_eV": -0.77, "lower_mark_eV": -1.5, "upper_mark_eV": -0.1}}, "shares_within_0.3_eV_of_the_valence_band_top_percent": {"Cl 3p": 97, "Sr 4d": 2, "the rest": 1}, "shares_within_0.3_eV_of_the_conduction_band_bottom_percent": {"Cl 3p": 2, "the rest": 98}, "shares_of_the_highest_filled_state_percent": {"Cl 3p": 99, "the rest": 1}, "shares_of_the_lowest_empty_state_percent": {"the rest": 100}}, "structure": {"cell": {"a": 10.655}, "sites": [["Cs", "2a", 0, 0, 0], ["Na", "6b", 0, 0.5, 0.5], ["Sr", "8c", 0.25, 0.25, 0.25], ["Cl", "24g", 0, 0.1734, 0.3109]], "relaxed_in": "r²SCAN+rVV10", "starting_structure": "a calculated one from the Alexandria database"}, "ground_state": {"method": "r²SCAN+rVV10", "program": "our DFT code", "energy_above_hull_meV_per_atom": 74, "magnetic_order": "none"}, "notes_on_the_results": {"notes": ["The highest energy at which Cs 5p holds most of the states is −5.73 eV, and the next band begins 4.05 eV above that.", "The rest of the states lies in shells that aren't named, such as most elements' outer s, or in no orbital, as between the atoms. At the conduction-band bottom it is so large that the named shells are a poor description. Most metals' empty p shells aren't projected on, so their neighbours' counts and shares take in part of that weight."]}, "run_times": {"this_property": ["Our DFT code, r²SCAN+rVV10 single point with density of states, 2 runs (20 atoms, 4×4×4 k-mesh, 8×8×8 k-mesh for the density of states): 15 to 17 s each on 16 vCPUs (AMD EPYC).", "Of these, the runs added for the analysis of the shells (methods run: r²SCAN+rVV10) used 4.0 vCPU-minutes.", "Of these, the runs added for the analysis of the band edges (methods run: r²SCAN+rVV10) used 4.5 vCPU-minutes.", "A calculation may also rest on runs that weren't added for it."]}}